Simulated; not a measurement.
{"formula": "Ag2GaAlO4", "space_group": "P-3m1", "property": "large polarons", "method": {"name": "r²SCAN, by Fröhlich's model and Feynman's solution of it, from the band masses, the Born charges and the vibrations at Γ", "program": "dft", "known_error": "In our tests on six simple semiconductors and halides, the electrons' coupling lay within 20% of the value that follows from measurements in five (listed by Devreese, arXiv:cond-mat/0004497) and was half of it in CuCl (whose measured phonon we took from memory), and holes, edges of d or f bands and compounds of Pb, Bi or Po weren't tested."}, "notes": ["Masses are in electron masses, at the polar phonons' energy from each band edge, and α is the Fröhlich coupling. The model leaves out short-range forces, which can trap a carrier whatever its α.", "The remaining notes are on the crystal's structure and ground state.", "r²SCAN puts Cu's and Ag's filled d levels too high, so such a compound's gap is typically 0.8 to 1.5 eV too narrow, and can close."], "caution": "Some of these results are doubtful; see the notes after them.", "values": {"electron_frohlich_coupling": 0.865, "electron_polaron_binding_meV": 57, "electron_polaron_mass_m_e": 0.49, "hole_frohlich_coupling": null, "hole_polaron_binding_meV": null, "hole_polaron_mass_m_e": null, "mean_longitudinal_polar_phonon_meV": 66}, "structure": {"cell": {"a": 2.931, "c": 12.348}, "sites": [["Ag", "2d", "1/3", "2/3", 0.253], ["Ga", "1a", 0, 0, 0], ["Al", "1b", 0, 0, 0.5], ["O", "2d", "1/3", "2/3", 0.0827], ["O", "2d", "1/3", "2/3", 0.4238]], "relaxed_in": "r²SCAN", "starting_structure": "a calculated one from the Open Quantum Materials Database"}, "ground_state": {"method": "r²SCAN", "program": "dft", "energy_above_hull_meV_per_atom": 8, "magnetic_order": "none"}, "notes_on_the_results": {"notes": ["ε∞ is 5.45 and ε₀ is 10.3, and 1/ε∞ − 1/ε₀, as a mean over directions, is 0.0861. The longitudinal polar modes that screen most lie between 50 and 95 meV.", "Electrons, at Γ: the conductivity mass is 0.42, and α uses ⟨√m⟩² = 0.45. Summed over the polar modes, α is 0.86, and with a mean phonon of 65 meV the length √(ħ/2mω) is 11.5 Å. The polaron is bound by 56.8 meV, and its mass is 0.49.", "Holes, at M: their bands are flat in some direction, so they have no mass, and the model doesn't apply.", "With so narrow a calculated gap, ε∞ and a light band's mass can be far off, and the polarons' values with them."]}, "run_times": {"this_property": ["r²SCAN DFPT Γ-point phonons, permittivity and Born charges with their ground state (8 atoms, 225 k-points, 384-point k-mesh for the field's response in a reduced basis): 2.1 min on 16 vCPUs (AMD EPYC).", "r²SCAN single point with band energies, 3 runs (8 atoms, 128 k-points): from 3 s (bands at 21 k-points) to 6 s (bands at 98 k-points) on 4 vCPUs (AMD EPYC), summing to 13 s.", "Together these used 34 vCPU-minutes."]}}